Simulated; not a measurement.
{"formula": "La6Sn2Ge", "space_group": "Amm2", "property": "relaxed structure and formation energy", "method": {"name": "r²SCAN", "program": "dft", "known_error": "On alloys and other crystals with few anions or none in our tests, it missed measured formation enthalpies by 0.05 eV per atom and volumes by 1.5% on average. Its competing phases and elements may have used any of our builds. Put on one zero, their energies agreed within 0.13 meV per atom in nine of ten, but about one magnetic run in fifty ended in another state."}, "notes": ["DFT took every step of the relaxation. No distortion of lower symmetry was looked for, except any that an order of spins or orbitals brings, so the crystal may be unstable against one.", "The values with spin–orbit coupling rest on a further run, with no atom moved and the spins started along c. All the others leave it out.", "The hull is built from a list of measured and predicted phases of these elements, in the same method. Most of those were relaxed by a learned potential and then loosely by DFT, which in a few left the potential's cell as it was.", "The states at the Fermi level are averaged over about 0.1 eV.", "A label such as La1 counts that element's sites, in the structure's order.", "The formation energy is relative to double hcp La, grey Sn and diamond Ge.", "r²SCAN puts grey tin, the reference for Sn, about 0.1 eV per atom too far below white tin, the metal (against the real difference in Mehl et al., arXiv:2010.07168). So a metal's formation energy can be about 0.1 eV too high for each Sn atom, as our fit to measured intermetallics also finds, with a wide scatter. That changes its energy above the hull only where elemental Sn is a competing phase."], "caution": "Some of these results are doubtful; see the notes after them.", "values": {"formation_energy_eV_per_atom": -0.73, "energy_above_hull_meV_per_atom": 44, "cohesive_energy_eV_per_atom": 4.51, "band_gap_eV": 0.0, "states_at_fermi_level_per_eV_per_atom": 0.71, "unenhanced_sommerfeld_coefficient_mJ_per_K2_per_mol_of_atoms": 1.66, "density_g_per_cm3": 6.51, "volume_Å3_per_atom": 32.41, "magnetic_order": "ferromagnetic", "kind_of_order_is_decided_in_this_method": false, "net_moment_μB_per_formula_unit": 0.96, "formation_energy_with_spin_orbit_eV_per_atom": -0.732, "band_gap_with_spin_orbit_eV": 0.0, "states_at_fermi_level_with_spin_orbit_per_eV_per_atom": 0.69, "dimensions_of_bonding": 3, "is_polar": true, "nearest_neighbours_Å": {"La–Ge": 3.1, "La–La": 3.12, "La–Sn": 3.28}, "neighbours": {"La1": "2 Ge at 3.10 Å, 8 La (2 at 3.22, 4 at 3.79 and 2 at 3.98 Å) and 2 Sn at 3.28 Å", "La2": "6 La (2 at 3.22 and 4 at 3.91 Å) and 4 Sn at 3.54 Å", "La3": "8 La (1 at 3.12 and 7 at 3.89 to 4.01 Å), 2 Ge at 3.16 Å and 2 Sn at 3.33 and 3.39 Å", "La4": "1 Ge at 3.30 Å, 4 Sn (2 at 3.38 and 2 at 3.42 Å) and 6 La (2 at 3.79, 2 at 3.89 and 2 at 4.01 Å)", "Sn": "9 La at 3.28 to 3.54 Å", "Ge": "8 La (2 at 3.10, 4 at 3.16 and 2 at 3.30 Å)"}, "lowest_mixture_of_other_formulas": [{"formula": "La5Sn2Ge", "space_group": "Pnma", "share_of_atoms": 0.889, "formation_energy_eV_per_atom": -0.862, "structure_is_by_analogy": true}, {"formula": "La", "share_of_atoms": 0.111}], "energy_above_that_mixture_meV_per_atom": 36, "lower_form_from_a_second_start": {"space_group": "P-62m", "cell": {"a": 8.737, "c": 4.571}, "sites": [["La", "3f", 0.249, 0, 0], ["La", "3g", 0.5961, 0, 0.5], ["Sn", "2c", "1/3", "2/3", 0], ["Ge", "1b", 0, 0, 0.5]]}}, "structure": {"cell": {"a": 4.533, "b": 14.74, "c": 8.73}, "sites": [["La", "2a", 0, 0, 0], ["La", "2b", 0.5, 0, 0.2628], ["La", "4d", 0, 0.1059, 0.5809], ["La", "4e", 0.5, 0.2012, 0.9235], ["Sn", "4d", 0, 0.1822, 0.2148], ["Ge", "2b", 0.5, 0, 0.7585]], "relaxed_in": "r²SCAN", "before_relaxation": {"source": "a calculated one from the Alexandria database", "space_group": "Amm2", "cell": {"a": 4.515, "b": 14.677, "c": 8.731}, "sites": [["La", "2a", 0, 0, 0], ["La", "2b", 0.5, 0, 0.2687], ["La", "4d", 0, 0.1069, 0.5855], ["La", "4e", 0.5, 0.2008, 0.9267], ["Sn", "4d", 0, 0.1811, 0.2201], ["Ge", "2b", 0.5, 0, 0.7591]]}}, "notes_on_the_results": {"notes": ["A rougher run with slight opposed spins ended close enough in energy to parallel spins that those may not be the lowest, so the kind of order isn't decided.", "Started from a learned potential's guess instead, DFT relaxes the crystal into another form, with space group P-62m and 33.58 Å³ per atom, which is 44 meV per atom lower. That form is ferromagnetic, with moments of up to 0.49 μB within atomic spheres.", "Neighbours in that form: La1 has 2 Ge at 3.16 Å, 2 Sn at 3.34 Å and 8 La (2 at 3.77, 2 at 3.80 and 4 at 3.84 Å). La2 has 4 Sn at 3.51 Å, 1 Ge at 3.53 Å and 6 La (2 at 3.80 and 4 at 3.84 Å). Sn has 9 La (3 at 3.34 and 6 at 3.51 Å). Ge has 9 La (6 at 3.16 and 3 at 3.53 Å) [tricapped trigonal prism].", "The other values and the later notes are of the crystal, and not of that form.", "The crystal lies 44 meV per atom above another structure of this formula, one from Alexandria in space group P-62m. That structure has a formation energy of −0.774 eV per atom and 33.6 Å³ per atom, and is listed with 9 atoms in its primitive cell. On its own mesh of k-points, that structure's gap is zero in r²SCAN.", "DFT often gives a metal weak moments that the real one lacks, so this one's may not be real."]}, "run_times": {"relaxation_and_ground_state": ["The learned potential PET-MAD, first guess at the structure, which DFT may not use (9 atoms): 11 s on 4 vCPUs (AMD EPYC).", "r²SCAN single point, 10 runs (9 atoms): from 25 s (168 k-points, light settings) to 90 s (168 k-points, spin-polarised, light settings) on 4 vCPUs (AMD EPYC), summing to 9.9 min.", "r²SCAN single point, 16 runs (spin-polarised): from 24 s (9 atoms, 192 k-points, light settings) to 1.9 min (18 atoms, 96 k-points, light settings) on 16 vCPUs (AMD EPYC), summing to 15 min.", "r²SCAN relaxation, 11 runs: from 25 s (9 atoms, 144 k-points, 6 steps) to 1.8 min (18 atoms, 198 k-points, spin-polarised, 2 steps) on 16 vCPUs (AMD EPYC), summing to 11 min.", "r²SCAN single point (9 atoms, 168 k-points, spin-polarised, light settings): 7.1 min on 4 vCPUs (AMD EPYC).", "r²SCAN single point with band energies (9 atoms, 324 k-points, bands at 139 k-points, spin-polarised): 72 s on 16 vCPUs (AMD EPYC).", "r²SCAN single point with density of states (9 atoms, 64 k-points, 512-point k-mesh for the density of states, spin-polarised): 42 s on 16 vCPUs (AMD EPYC).", "r²SCAN+SOC single point with density of states (9 atoms, 64 k-points, 512-point k-mesh for the density of states): 3.3 min on 16 vCPUs (AMD EPYC).", "Together these used 9.5 vCPU-hours."]}}